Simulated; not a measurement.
{"formula": "Fe2CoCuN", "space_group": "P4/mmm", "property": "magnetocrystalline anisotropy and orbital moments", "method": {"name": "r²SCAN with spin–orbit coupling, in the projected form, by second variation, summed by tetrahedra, without the spins' canting", "program": "dft", "known_error": "On 20 ferromagnetic metals in our tests, given their measured structures and orders, it had the measured easy direction for 16 and the anisotropy constant within a factor of two for 10, but another order can reverse its sign. r²SCAN has no unique form for spins that can tilt. On 60 random magnets with small cells, in the DFT code but with smearing, older PAW data and coarser k-meshes, the spin–orbit part in its multicollinear form, which we trust less, differed from the projected form's by a median of 21%, and had the other sign for 6."}, "notes": ["The anisotropy field is 2K/M, the magnetic hardness is √(K/μ₀M²), and the bound on the energy product is for a coercivity as large as that field.", "The anisotropy is for 0 K, and includes the dipolar energy. We haven't tested the orbital moments against measurements.", "The remaining notes are on the crystal's structure and ground state.", "r²SCAN can give a metal moments that are too large, or that the real one lacks, and can choose the wrong order."], "values": {"anisotropy_constant_MJ_per_m3": 1.31, "anisotropy_energy_meV_per_magnetic_atom": 0.15, "easy_axis": "c", "direction_is_clear_of_the_k_point_error": true, "anisotropy_field_T": 2.2, "magnetic_hardness_parameter": 0.85, "bound_on_the_energy_product_kJ_per_m3": 458, "spin_magnetisation_T": 1.52, "orbital_moments_μB": {"spins along c": {"Fe": 0.073, "Co": 0.089, "Cu": 0.011, "N": 0.004}, "spins along a": {"Fe": 0.066, "Co": 0.072, "Cu": 0.006, "N": 0.003}}}, "structure": {"cell": {"a": 3.778, "c": 3.751}, "sites": [["Fe", "2e", 0, 0.5, 0.5], ["Co", "1a", 0, 0, 0], ["Cu", "1c", 0.5, 0.5, 0], ["N", "1b", 0, 0, 0.5]], "relaxed_in": "r²SCAN", "starting_structure": "a calculated one from the Alexandria database"}, "ground_state": {"method": "r²SCAN", "program": "dft", "energy_above_hull_meV_per_atom": 158, "magnetic_order": "ferromagnetic"}, "notes_on_the_results": {"notes": ["Spin–orbit coupling is added to the collinear state by second variation. In r²SCAN the spin moments within atomic spheres are Fe 2.54, Co 1.56, Cu 0.06, N 0.03 μB. The magnetic atoms are taken to be those of Fe and Co.", "The easy axis is c. Spins at right angles to it, along a, cost 0.146 meV per magnetic atom more, so K = 1.31 MJ/m³, to within about 0.23 from the k-points and how they are summed.", "In meV per magnetic atom, the energy along a less that along c is made of +0.211 from spin–orbit coupling in second variation with smearing, −0.051 from removing the smearing and −0.014 from the dipolar fields between the atoms (without a sample's shape). Half the change in each element's spin–orbit energy is Fe +0.277, Co −0.086, Cu +0.021, N +0.001. That splits what two elements cause together equally between them, and would add up to the first part if second order were exact.", "Orbital moments are means over a site's atoms, projected on orthogonalised (Löwdin) atomic orbitals, in second variation, and positive where parallel to the atom's spin.", "The dipolar part is summed over the spin density of the run without spin–orbit coupling. It leaves out each atom's field on itself, taking an atom to be all the points that lie nearest to it. With touching spheres as the atoms, it would be −0.010 meV per magnetic atom, in place of −0.014.", "In its projected form, r²SCAN sees the spin density only along the direction that is being tested, so a tilt of the spins away from that direction has no exchange field. Symmetry lets the spins cant when they lie along some of these directions. The projected form leaves out the energy of that canting, which can exceed the whole anisotropy, and reverse its sign.", "The finest k-mesh has 18,522 points. The directions' energies are summed on it by tetrahedra, which have no smearing but converge more slowly with the k-mesh. The density, the spin and orbital moments and the elements' shares have a Gaussian smearing of 0.1 eV. The PAW data and the cutoff, of 561 eV, are the defaults of the DFT code."]}, "run_times": {"this_property": ["r²SCAN single point (5 atoms, 686 k-points, spin-polarised): 24 s on 4 vCPUs (Intel Xeon).", "NumPy and SciPy, dipolar sum over the spin density: 3 s on 4 vCPUs (Intel Xeon).", "r²SCAN single point with force-theorem magnetic anisotropy, continued from the converged state, 2 runs (5 atoms, 686 k-points, spin-polarised): 1.7 min (5,488-point k-mesh for the non-self-consistent bands) and 3.6 min (18,522-point k-mesh for the non-self-consistent bands) on 4 vCPUs (Intel Xeon).", "Together these used 23 vCPU-minutes."]}}